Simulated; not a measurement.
{"formula": "Rb2CuCr4O14·2H2O", "space_group": "P-1", "property": "lattice thermal conductivity", "of": {"temperature_K": 600}, "method": {"name": "the phonons' Boltzmann equation with three-phonon, four-phonon and isotope scattering but none by spins, and wave-like tunnelling between branches, on forces from r²SCAN", "program": "The DFT code, phono3py 4.13 and FourPhonon 1.3, with our own scripts for the force constants", "known_error": "In our tests near 300 K, some in PBEsol, crystals that were too anharmonic for this method or had imaginary modes came out at 0.3 to 4 times the measured value."}, "notes": ["The forces are those of the ferromagnetic state that was calculated, at 0 K. Heat that the spins carry is left out, and so is their scattering of phonons. That scattering would lower the lattice's part, above all where the spins are disordered. In our test at 300 K, MnF₂, MnO and MnTe, and NiO and Fe₂O₃ with a U, came out at 0.7 to 1.4 times their measured conductivities, but Cr₂O₃ at 3.4 times.", "An element's sites are numbered in the order in which the structure lists them.", "Wavevectors q are in the reciprocal axes of the conventional cell.", "The remaining notes are on the crystal's structure and ground state.", "r²SCAN can choose the wrong magnetic order, or give one to a crystal that really has none."], "caution": "Some of these results are doubtful; see the notes after them.", "structure": {"cell": {"a": 7.756, "b": 7.738, "c": 7.464, "alpha": 92.36, "beta": 89.78, "gamma": 121.93}, "sites": [["Rb", "2i", 0.21, 0.7208, 0.6772], ["Cu", "1a", 0, 0, 0], ["Cr", "2i", 0.3138, 0.5672, 0.1604], ["Cr", "2i", 0.2714, 0.226, 0.6278], ["O", "2i", 0.1494, 0.3426, 0.0793], ["O", "2i", 0.1311, 0.2987, 0.5496], ["O", "2i", 0.2074, 0.6409, 0.3011], ["O", "2i", 0.2215, 1.0014, 0.1202], ["O", "2i", 0.1548, 0.0589, 0.7831], ["O", "2i", 0.4143, 0.7278, 1.0035], ["O", "2i", 0.3362, 0.121, 0.4731], ["O", "2i", 0.5118, 0.5612, 0.2744], ["H", "2i", 0.2361, 0.0306, 0.2503], ["H", "2i", 0.3536, 0.1017, 0.0699]], "relaxed_in": "r²SCAN", "starting_structure": "a measured one from the Crystallography Open Database"}, "values": {"conductivity_W_per_m_K": null}, "ground_state": {"method": "r²SCAN", "program": "dft", "energy_above_hull_meV_per_atom": 2, "magnetic_order": "ferromagnetic", "kind_of_order_is_decided_in_this_method": false}, "notes_on_the_results": {"notes": ["The conductivity isn't settled, since at 600 K the calculated widths of its phonons are on average 45.8% of their frequencies, counting none as over 100%, and we trust this perturbation theory only up to 8%. Without four-phonon scattering, whose calculated rates are unsure once they are so high, the mean width would be 9.0%. The fitted force constants give no imaginary phonon.", "The solution itself came to 1.09 W/(m K), as a mean over directions. That and the figures below may be far off, and count as no values. In our tests, crystals that were too anharmonic mostly came out at 0.4 to 0.9 times their measured conductivities, but CuI at 4 times. The force constants were fitted to the forces in 142 randomly displaced supercells, with Born charges found by perturbation theory with PBEsol+U, on the crystal as relaxed in that, with a U of 2.8 eV on Cr and 7 eV on Cu.", "By direction, the solution came to 0.94 W/(m K) along a, 0.80 along b and 1.37 along c, and its principal values are 0.77, 1.05 and 1.44. The lowest lies 20° from b.", "The heat capacity is 2.46 MJ/(m³ K). In displacements as large as classical thermal motion's, the cubic forces are 24% of the harmonic ones. The strongest bonds set that figure, which says little of a loosely held atom. Over all the modes, most of which carry little heat, the phonons' widths are on average 45.8% of their frequencies, and would be 9.0% without four-phonon scattering. Four-phonon collisions make 64% of the scattering of those that carry the heat.", "Half of the heat is carried by phonons below 28 cm⁻¹, and nine tenths below 389, in a spectrum that reaches 3457 and whose widest gap runs from 1642 to 3287. Half is carried by free paths of over 0.83 nm, in modes that hold 0.53% of the heat capacity. Half is carried by phonons that are faster than 1.6 km/s, and half by those that live longer than 0.42 ps. These medians follow whichever modes still carry the heat, so more scattering can raise them.", "By frequency, in steps of 100 cm⁻¹ from zero, the shares of the heat are 78, 7, 3, 3, 1, 0, 0, 1 and 1%, with 4% above 900. By branch, counted from the lowest at each wavevector, the first 6 carry 23, 29, 16, 2, 1 and 1%, and the other 75 together 28%.", "These are the 8 modes with the largest shares of the heat on this mesh of 245 wavevectors, each with its number of equivalent wavevectors, its frequency, speed and lifetime, and their joint share: branch 2 at q = (0, 0, 1/7), ×2, 11 cm⁻¹, 2.2 km/s, 3.2 ps, 4.5%; branch 1 at q = (0, 0, 1/7), ×2, 9 cm⁻¹, 1.6 km/s, 4.8 ps, 3.7%; branch 3 at q = (1/7, 0, 0), ×2, 25 cm⁻¹, 3.4 km/s, 0.87 ps, 3.5%; branch 2 at q = (1/7, 0, 1/7), ×2, 20 cm⁻¹, 2.6 km/s, 1.6 ps, 3.0%; branch 2 at q = (1/7, 0, 0), ×2, 13 cm⁻¹, 2.1 km/s, 1.8 ps, 2.8%; branch 2 at q = (1/7, 0, −1/7), ×2, 21 cm⁻¹, 2.4 km/s, 1.6 ps, 2.7%; branch 3 at q = (−2/35, 1/5, 1/7), ×2, 33 cm⁻¹, 2.9 km/s, 0.88 ps, 2.5%; branch 3 at q = (0, 0, 1/7), ×2, 26 cm⁻¹, 3.8 km/s, 0.48 ps, 2.0%. The modes nearest Γ also stand for the longer waves that the mesh misses, so their shares, and those of the lowest frequencies, depend on the mesh. The four-phonon rates are sampled at random, so the lifetime and share of a mode that is scattered mostly that way can be far off.", "It would be 14% higher without four-phonon scattering, the same with one isotope of each element, and the same by relaxation times. Tunnelling between modes gives 96% of it, or 1.0 W/(m K), which is left out of the shares of the heat above. In grains of 100 nm, whose walls scatter every phonon, it is 1.09 W/(m K), or 100% as much. That includes 1.0 W/(m K) of tunnelling, which was calculated again with the walls' scattering added to the modes' widths. Of the heat in those grains, tunnelling aside, half is carried below 28 cm⁻¹ and nine tenths below 391, and the lowest three branches carry 68%. With tunnelling, the conductivity within such a grain is 0.94 W/(m K) along a, 0.80 along b and 1.37 along c. Tunnelling isn't calculated again for the mean values without four-phonon scattering and with one isotope of each element, but is held at 1.0 W/(m K).", "By the fitted force constants, the lowest optical mode at Γ is 38 cm⁻¹, with 37% of its kinetic energy on O, 33% on Rb and 30% on Cr (17% on Cr1 and 12% on Cr2); and the lowest mode of the waves that double the cell, at q = (1/2, 0, 0), is 20 cm⁻¹, moving the atoms mostly along b, with 38% of its kinetic energy on O, 31% on Rb, 18% on Cr (11% on Cr2) and 12% on Cu. Under 40 cm⁻¹ the fit can be off by tens of cm⁻¹, and can hide a weak instability. A mode can be low because its atoms are heavy, so these shares needn't show which atom is held most loosely.", "At 600 K its phonons are strongly damped. Heat then also shifts their frequencies, which is left out, and can change the value by a third or more. The widths and the four-phonon share may be too high, and the conductivity too low, since the crystal has stiff bonds, with phonons up to 3457 cm⁻¹, and where such bonds swing, as in a molecular ion, this method can overstate four-phonon scattering. Hydrogen's zero-point motion is large, and its effect on the force constants is left out. In our test, r²SCAN gave LiH 1.5 times its measured conductivity, and NaH 3 times a pressed pellet's.", "In its harmonic spectrum, by frozen waves, a mode at Γ or on the zone's boundary is too soft, beside the calculation's noise, to be sure of its frequency or that it's real.", "The remaining notes are on the crystal's structure and ground state.", "The crystal's relaxation moved far from the starting structure.", "Its cell's a ends 7% longer than in the measured structure from which it began, which is beyond the usual error.", "The magnetic order is undecided, since the lowest states are too close to rank with confidence. The spins lie 7.5 Å or more apart and hardly couple, so they would be paramagnetic at all but the lowest temperatures.", "Without a U, the gap in r²SCAN of a compound with moments on an open d shell can be several times too narrow."]}, "run_times": {"this_property": ["Drawing of randomly displaced supercells: 5 s on 4 vCPUs (AMD EPYC).", "r²SCAN single point, 146 runs (spin-polarised): from 42 s (81 atoms, 2×2×2 k-mesh) to 8.7 min (135 atoms, 18 k-points) on 16 vCPUs, summing to 4.2 h.", "PBEsol+U single point, 3 runs (27 atoms, spin-polarised): from 12 s (3×3×3 k-mesh) to 54 s (120 k-points) on 16 vCPUs (Intel Xeon), summing to 79 s.", "PBEsol+U search for the lowest filling of the orbitals (27 atoms, 8 k-points, spin-polarised, light settings): 30 s on 4 vCPUs (Intel Xeon).", "PBEsol+U relaxation (27 atoms, 3×3×3 k-mesh, spin-polarised, 10 steps): 53 s on 16 vCPUs (Intel Xeon).", "PBEsol+U single point with band energies, 2 runs (27 atoms, 120 k-points, spin-polarised): 51 s (bands at 32 k-points) and 89 s (bands at 125 k-points) on 16 vCPUs (Intel Xeon).", "PBEsol+U DFPT permittivity and Born charges with their ground state (27 atoms, 48 k-points, further k-points of its own for the field's response, spin-polarised): 2.3 min on 16 vCPUs (Intel Xeon).", "phono3py and FourPhonon, phonon Boltzmann transport with three-phonon scattering and randomly sampled four-phonon processes, after a fit of force constants to given forces (27 atoms, 245 three-phonon q-points): 36 min on 16 vCPUs (AMD EPYC).", "Together these used 79 vCPU-hours."]}}